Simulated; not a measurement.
{"formula": "CaNiF4", "space_group": "C2/c", "property": "relaxed structure and formation energy", "method": {"name": "r²SCAN+U (U = 2.4 eV on Ni)", "program": "dft", "known_error": "On oxides and halides with a U in our tests, it missed measured formation enthalpies by 0.03 eV per atom and volumes by 1% on average. Its competing phases and elements may have used one too. Put on one zero, their energies agreed within 0.13 meV per atom in nine of ten, but about one magnetic run in fifty ended in another state."}, "notes": ["A learned potential took the relaxation's first steps, and DFT finished it. No distortion of lower symmetry was looked for, except any that an order of spins or orbitals brings, so the crystal may be unstable against one.", "The hull is built from a list of measured and predicted phases of these elements, in the same method. Most of those were relaxed by a learned potential and then loosely by DFT, which in a few left the potential's cell as it was.", "The energies of the metals with a U, and of O₂, F₂ and Cl₂, each have a shift that is fitted to measured formation enthalpies.", "In our tests on fluorides of Cr and Co, the method favoured the metal's higher valence by about 0.2 eV per metal atom, which bears on the energy above the hull.", "A label such as F1 counts that element's sites, in the structure's order.", "The formation energy is relative to fcc Ca, Ni's fitted energy and F₂'s fitted energy.", "Its gap is called direct or indirect in the zone of the magnetic cell, which is twice as large as the crystal's primitive cell and folds its bands.", "In our tests on five chlorides and bromides, the gap in r²SCAN with a U was up to 1.5 eV too narrow. We have tested no fluoride, whose gap may be several eV too narrow.", "r²SCAN+U can choose the wrong magnetic order, or give one to a crystal that really has none."], "caution": "Some of these results are doubtful; see the notes after them.", "values": {"formation_energy_eV_per_atom": -3.221, "energy_above_hull_meV_per_atom": 63, "band_gap_eV": 5.25, "gap_is_direct": false, "least_direct_gap_eV": 5.29, "density_g_per_cm3": 3.48, "volume_Å3_per_atom": 13.9, "magnetic_order": "antiferromagnetic", "kind_of_order_is_decided_in_this_method": false, "net_moment_μB_per_formula_unit": 0.0, "dimensions_of_bonding": 3, "is_polar": false, "nearest_neighbours_Å": {"Ni–F": 1.97, "Ca–F": 2.25}, "neighbours": {"Ca": "6 F (2 at 2.25, 2 at 2.26 and 2 at 2.30 Å) [CaF₆ trigonal prism]", "Ni": "6 F (2 at 1.97, 2 at 2.03 and 2 at 2.05 Å) [NiF₆ octahedron, angles 85 to 106°]", "F1": "2 Ni at 2.03 and 2.05 Å (95° apart) and 1 Ca at 2.30 Å", "F2": "1 Ni at 1.97 Å and 2 Ca at 2.25 and 2.26 Å"}, "shortest_distances_of_other_pairs_Å": {"Ni–Ni": 3.01, "Ca–Ni": 3.33, "Ca–Ca": 3.63}, "lowest_mixture_of_other_formulas": [{"formula": "CaF2", "space_group": "Fm-3m", "share_of_atoms": 0.5, "formation_energy_eV_per_atom": -4.259, "structure_is_from": "the Materials Project"}, {"formula": "NiF2", "space_group": "P4_2/mnm", "share_of_atoms": 0.5, "formation_energy_eV_per_atom": -2.309, "structure_is_from": "the Materials Project"}], "energy_above_that_mixture_meV_per_atom": 63}, "structure": {"cell": {"a": 7.292, "b": 8.415, "c": 6.002, "beta": 115.09}, "sites": [["Ca", "4e", 0, 0.121, 0.25], ["Ni", "4e", 0, 0.5167, 0.25], ["F", "8f", 0.0182, 0.3385, 0.4904], ["F", "8f", 0.2017, 0.0117, 0.0937]], "relaxed_in": "r²SCAN+U (U = 2.4 eV on Ni)", "before_relaxation": {"source": "a calculated one from the Alexandria database", "space_group": "C2/c", "cell": {"a": 7.378, "b": 8.476, "c": 6.075, "beta": 115.31}, "sites": [["Ca", "4e", 0, 0.1203, 0.25], ["Ni", "4e", 0, 0.5186, 0.25], ["F", "8f", 0.0181, 0.3385, 0.4888], ["F", "8f", 0.2014, 0.014, 0.0923]]}}, "notes_on_the_results": {"notes": ["Through its 6 F, Ca shares edges with 2 Ca and 1 Ni, and corners with 6 Ni. Through its 6 F, Ni shares edges with 1 Ca and 2 Ni, and corners with 6 Ca.", "Another structure of this formula, one built by analogy with a form of BaNiF₄, in space group Cmc2_1, lies 6 meV per atom above the crystal.", "The magnetic order is undecided, since the lowest states are too close to rank with confidence.", "The gap depends on the order: in r²SCAN+U and on the same k-points, another state, with a net moment of 2.0 μB per formula unit, has a gap that is 0.06 eV narrower.", "Occupations of the d shells' natural orbitals, out of 1 for each spin, with U = 2.4 eV on Ni: Ni, majority 1.00 × 5 and minority 1.00 × 3, 0.11, 0.09."]}, "run_times": {"relaxation_and_ground_state": ["The learned potential PET-OMat, first guess at the structure, which DFT may not use (12 atoms): 8 s on 4 vCPUs (Intel Xeon).", "r²SCAN+U single point, 8 runs (12 atoms): from 8 s (60 k-points, light settings) to 25 s (60 k-points, spin-polarised, light settings) on 4 vCPUs, summing to 1.9 min.", "r²SCAN+U single point, 11 runs (spin-polarised): from 7 s (24 atoms, 32 k-points, light settings) to 27 s (24 atoms, 144 k-points) on 16 vCPUs (AMD EPYC), summing to 2.0 min.", "r²SCAN+U relaxation (12 atoms, 60 k-points, spin-polarised, 5 steps): 13 s on 16 vCPUs (AMD EPYC).", "r²SCAN+U single point with band energies, 2 runs (24 atoms, 144 k-points, spin-polarised): 61 s (bands at 111 k-points) and 68 s (bands at 90 k-points) on 16 vCPUs (AMD EPYC).", "Together these used 78 vCPU-minutes."]}}